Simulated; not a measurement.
{"formula": "C5H8O5Zn", "space_group": "P2_1/c", "property": "surface energy and band edges", "of": {"face": "(1 0 0)", "termination": "H, with H at 0.67 Å beneath it as cut"}, "method": {"name": "r²SCAN+rVV10 on a slab, with HSE06 for the band edges that are marked so", "program": "dft", "known_error": "In our tests on ten faces, ionisation energies were on average 0.4 eV off in HSE06 and 0.8 in r²SCAN, and up to 1.1 and 1.7 too low (MgO), and seven faces' affinities 0.3 and 0.4 eV off on average, and up to 0.9 and 1.2; the surface energy is untested."}, "notes": ["Layers, chains or molecules can stay where the learned potential left them, with forces under the limit, so the outer atoms' moves are unsure.", "The cut isn't flat, but goes round some atoms.", "The cut breaks no bond between nearest neighbours.", "The slab is bare and stoichiometric. A learned potential (PET-OMat) chose its cut and starting positions, from which r²SCAN+rVV10 relaxed it, with its middle held. A reconstruction may have been missed.", "The remaining notes are on the crystal's structure and ground state.", "The gap in r²SCAN+rVV10 is typically 20 to 30% too narrow, by our tests."], "structure": {"cell": {"a": 8.481, "b": 8.509, "c": 9.413, "beta": 102.13}, "sites": [["Zn", "4e", 0.137, 0.1532, 0.3575], ["H", "4e", 0.166, 0.5667, 0.0636], ["H", "4e", 0.2131, 0.1086, 0.6204], ["H", "4e", 0.2167, 0.659, 0.4071], ["H", "4e", 0.3511, 0.7219, 0.0328], ["H", "4e", 0.4013, 0.5123, 0.8527], ["H", "4e", 0.4209, 0.6036, 0.4674], ["H", "4e", 0.4488, 0.6976, 0.7874], ["H", "4e", 0.4708, 0.026, 0.7734], ["C", "4e", 0.1288, 0.6335, 0.6747], ["C", "4e", 0.2472, 0.1076, 0.0861], ["C", "4e", 0.2782, 0.5663, 0.627], ["C", "4e", 0.3179, 0.6578, 0.5002], ["C", "4e", 0.4225, 0.5751, 0.7575], ["O", "4e", 0.0614, 0.5594, 0.76], ["O", "4e", 0.0796, 0.7318, 0.1249], ["O", "4e", 0.2164, 0.0319, 0.5426], ["O", "4e", 0.2234, 0.203, 0.184], ["O", "4e", 0.2512, 0.1496, 0.9598]], "relaxed_in": "r²SCAN+rVV10", "starting_structure": "a measured one from the Crystallography Open Database", "slab": {"atoms": 228, "thickness_A": 24.9, "surface_cell": {"a": 8.51, "b": 9.41, "gamma": 90.0}}}, "values": {"surface_energy_J_per_m2": 0.11, "cleavage_energy_meV_per_A2": 13.5, "ionisation_energy_eV": 6.23, "electron_affinity_eV": 1.52, "ionisation_energy_hse06_eV": 7.12, "electron_affinity_hse06_eV": 1.0, "gap_at_face_eV": 4.71, "tensile_surface_stress_averaged_over_directions_N_per_m": 0.0, "outer_atoms_move_out_from_slab_middle_A": {"H": -0.01}}, "ground_state": {"method": "r²SCAN+rVV10", "program": "dft", "energy_above_hull_meV_per_atom": 95, "magnetic_order": "none"}, "run_times": {"this_property": ["The learned potential PET-OMat, first guess at the structure, which DFT may not use (76 atoms): 28 s on 4 vCPUs (AMD EPYC).", "The learned potential PET-OMat, screening and relaxations of candidate slabs, 2 runs: 13 s (at most 128 atoms) and 18 min (at most 200 atoms, 8 faces) on 16 vCPUs (AMD EPYC).", "r²SCAN+rVV10 relaxation in a fixed cell, 2 runs (4 k-points, cell with vacuum): 64 s (152 atoms, 6 steps) and 1.9 min (228 atoms, 5 steps) on 16 vCPUs (Intel Xeon).", "r²SCAN+rVV10 single point, 4 runs: from 16 s (76 atoms, 3×3×3 k-mesh) to 58 s (228 atoms, 9 k-points, cell with vacuum) on 16 vCPUs (Intel Xeon), summing to 2.8 min.", "r²SCAN+rVV10 single point with band energies, 3 runs: from 13 s (76 atoms, 12 k-points, bands at 1 k-point) to 3.5 min (228 atoms, 9 k-points, bands at 14 k-points, cell with vacuum) on 16 vCPUs (Intel Xeon), summing to 4.0 min.", "HSE06 single point with band energies (76 atoms, 12 k-points, bands at 3 k-points): 49 s on 32 vCPUs (Intel Xeon).", "HSE06 single point (152 atoms, 4 k-points, cell with vacuum): 3.1 min on 16 vCPUs (Intel Xeon).", "Together these used 8.8 vCPU-hours."]}}